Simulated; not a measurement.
{"formula": "CaTeO4", "space_group": "Pbcn", "property": "orbital make-up of the electronic states", "method": {"name": "r²SCAN, with Löwdin's projections of the states", "program": "our DFT code", "known_error": "In our tests on 61 crystals, our DFT code and VASP agreed within 0.05 eV on a centre and 1 point on a share nine times in ten, but another choice of orbitals often changes a share by 10 to 60% of itself, and typically moves a centre by 0.1 eV, or by 0.3 for an early metal's d and 0.7 for a metal's p."}, "notes": ["Our DFT code projects the states on free atoms' orbitals, made orthogonal by Löwdin's method, and our own script averages over energy, so counts and shares are approximate.", "A shell's centre is the mean energy of the middle 80% of its filled states, over all its element's atoms, and its marks are the means around their 10% and 90% points. Its count includes its share of the bonds, so a formally empty shell has one too.", "What a shell has below the lowest energy that is counted, as in the 2s bands of N, O and F, is left out, so its count can be short.", "Energies are from the valence-band top, and states are counted down to −12 eV, or −17 for Te 5s. A shell may have gaps between its marks, so its centre is a mean and needn't be a level. Weight in a distant band can pull a mark far out, and the centre too.", "The shares of the highest filled and the lowest empty state are means over any states that are degenerate with them. Those within 0.3 eV can differ, since a flatter band nearby can outweigh that state.", "The rest of the states lies in shells that aren't named, such as most elements' outer s, or in no orbital, as between the atoms. At the lowest empty state it is so large that the named shells are a poor description. Most metals' empty p shells aren't projected on, so their neighbours' counts and shares take in part of that weight.", "The empty d shell of Ca is projected on for the shares, and not for the counts.", "The d shell of Ca is wide enough to take in part of the neighbours' states, so its weight in the filled states can be too high.", "These states are calculated without spin–orbit coupling, which would split Te 5p.", "The remaining notes are on the crystal's structure and ground state.", "The gap in r²SCAN is typically 20 to 30% too narrow, by our tests."], "caution": "The crystal's structure or ground state is in some doubt; see the notes after the results.", "values": {"filled_shells": {"Te 5s": {"electrons_per_atom": 0.7, "centre_eV": -9.21, "lower_mark_eV": -10.4, "upper_mark_eV": -7.5}, "Te 5p": {"electrons_per_atom": 1.3, "centre_eV": -5.05, "lower_mark_eV": -6.6, "upper_mark_eV": -3.0}, "O 2p": {"electrons_per_atom": 5.1, "centre_eV": -2.05, "lower_mark_eV": -5.7, "upper_mark_eV": -0.3}}, "shares_within_0.3_eV_of_the_valence_band_top_percent": {"O 2p": 96, "Ca 3d": 2, "the rest": 2}, "shares_within_0.3_eV_of_the_conduction_band_bottom_percent": {"O 2p": 37, "Te 5s": 26, "Ca 3d": 1, "Te 5p": 1, "the rest": 35}, "shares_of_the_highest_filled_state_percent": {"O 2p": 96, "Ca 3d": 2, "the rest": 1}, "shares_of_the_lowest_empty_state_percent": {"O 2p": 33, "Te 5s": 25, "Te 5p": 1, "Ca 3d": 1, "the rest": 41}}, "structure": {"cell": {"a": 5.233, "b": 12.689, "c": 5.005}, "sites": [["Ca", "4c", 0, 0.1697, 0.25], ["Te", "4c", 0, 0.4278, 0.25], ["O", "8d", 0.2021, 0.4559, 0.572], ["O", "8d", 0.2198, 0.327, 0.1159]], "relaxed_in": "r²SCAN", "starting_structure": "a calculated one from the Materials Project"}, "ground_state": {"method": "r²SCAN", "program": "our DFT code", "energy_above_hull_meV_per_atom": 0, "magnetic_order": "none"}, "notes_on_the_results": {"notes": ["The remaining notes are on the crystal's structure and ground state.", "Learned potentials relaxed some other structures of this formula and put them higher, and DFT didn't calculate them, so one may still be lower."]}, "run_times": {"this_property": ["Our DFT code, r²SCAN single point with density of states, 2 runs (24 atoms, 75 k-points, 605-point k-mesh for the density of states): 29 to 31 s each on 16 vCPUs (AMD EPYC).", "Of these, the runs added for the analysis of the shells (methods run: r²SCAN) used 8.3 vCPU-minutes.", "Of these, the runs added for the analysis of the band edges (methods run: r²SCAN) used 7.7 vCPU-minutes.", "A calculation may also rest on runs that weren't added for it."]}}